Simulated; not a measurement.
{"formula": "Pb2CdS3", "space_group": "Imm2", "property": "refractive index and optical absorption", "method": {"name": "r²SCAN+rVV10 by independent particles, moved to HSE06's gap, without excitons, local fields, phonons or spin–orbit coupling", "program": "dft", "known_error": "In our tests on 54 crystals with direct gaps over 1.2 eV, it missed the refractive index measured below the gap by 3% on average, while Abbe numbers were about a quarter too high, and absorption near the edge was often only half the measured."}, "notes": ["Local fields would lower the index and the absorption most for light polarised perpendicular to its layers. In our tests on four layered semiconductors, that index less the one within the layers was 0.2 to 0.6 too high, so a large birefringence may be half the real one, and a small one many times too small or of the wrong sign. If p, d or f levels of Pb form a band edge, spin–orbit coupling mixes them, which can shrink the spread between polarisations.", "Coordinates of k are in the reciprocal axes of the conventional cell."], "caution": "Some of these results are doubtful; see the notes after them.", "values": {"refractive_index_at_long_wavelengths": 3.27, "electronic_permittivity": 10.7, "refractive_index_at_589_nm": 3.89, "refractive_index_at_589_nm_by_polarisation": {"along a": 3.92, "along b": 3.82, "along c": 3.92}, "birefringence_at_long_wavelengths": 0.066, "birefringence_at_589_nm": 0.105, "abbe_number": null, "onset_of_direct_absorption_at_1_per_μm_eV": 1.58, "onset_above_band_gap_eV": 0.58, "onset_of_direct_absorption_at_10_per_μm_eV": 2.41, "direct_absorption_at_589_nm_per_μm": 4.2, "efficiency_of_an_ideal_solar_cell_0.5_μm_thick_by_direct_absorption_percent": 16.4}, "structure": {"cell": {"a": 4.152, "b": 17.095, "c": 4.176}, "sites": [["Pb", "4d", 0, 0.3382, 0], ["Cd", "2a", 0, 0, 0.0575], ["S", "2b", 0, 0.5, 0.972], ["S", "4d", 0, 0.1509, 0.9745]], "relaxed_in": "r²SCAN+rVV10", "starting_structure": "a calculated one from the Alexandria database"}, "ground_state": {"method": "r²SCAN+rVV10", "program": "dft", "energy_above_hull_meV_per_atom": 41, "magnetic_order": "none"}, "notes_on_the_results": {"notes": ["Every transition is moved up by 0.26 eV, which makes the least direct gap 1.53 eV, as in HSE06. The band gap in HSE06 is 0.99 eV, and without phonons nothing is absorbed between the two.", "The transition across r²SCAN+rVV10's least direct gap, at the zone-boundary point k = (0.5, 0.5, 0), is allowed: its Kane energy 2|p|²/m is 1.33 eV, as a mean over polarisations (3.5 along a, 0.46 along b and 0.00 along c).", "Some polarisation reaches 1 per μm at 1.55 eV, and at 1.71 eV all of them do, a spread of 0.16 eV. By axis, it is first reached at 1.55 eV along a, 1.71 eV along b and 1.58 eV along c.", "Up to 9 eV, the mean ε₂, smoothed by 0.1 eV, has peaks of 24 at 3.7 eV and 5.0 at 7.5 eV.", "Light of 589 nm lies above the direct gap, so the index there is the real part of a complex one, which we haven't tested and which can change fast with the wavelength. The mean index rises by 0.5817 from 656 to 486 nm, for an Abbe number of 5.0, which doesn't count, since the crystal absorbs at or near those wavelengths.", "Sunlight (AM1.5G) offers 48.6 mA/cm² above the band gap of 0.99 eV, of which a film 500 nm thick on a mirror, with no reflection at its front, absorbs 25.9 by direct transitions. With only the radiative loss of a perfect absorber with that gap, a film's efficiency would be 16.4%. With so indirect a gap a real film also absorbs with a phonon's help, as silicon does, and could be far more efficient.", "Spin–orbit coupling, which is left out, narrows the least direct gap by 0.44 eV, and may move the onsets by as much. The absorption at 589 nm could then be much stronger. A solar cell's efficiency could be far from this one.", "The onsets share the error of HSE06's gap. In our tests on 27 semiconductors to which it gave under 1 eV, HSE06 missed the measured gap by 0.2 eV on average.", "The remaining notes are on the crystal's structure and ground state.", "Spin–orbit coupling narrows the gap in r²SCAN+rVV10 little, if at all. In our tests on such compounds of Pb, Bi or Po, that gap was typically 20 to 30% narrower than HSE06's, which may itself be too wide."]}, "run_times": {"this_property": ["HSE06 single point with band energies (6 atoms, 147 k-points, bands at 5 k-points): 34 s on 16 vCPUs (Intel Xeon).", "r²SCAN+rVV10 single point with independent-particle optics (6 atoms, 200 k-points, 61 bands, k·p interpolation between the k-points): 73 s on 4 vCPUs (Intel Xeon).", "r²SCAN+rVV10 single point with independent-particle optics (6 atoms, 200 k-points, 1 k-point for the optics, 10 empty bands): 52 s on 4 vCPUs (Intel Xeon).", "Together these used 17 vCPU-minutes."]}}